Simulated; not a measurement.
{"formula": "NbMnB3", "space_group": "Cmcm", "property": "magnetic ground state among collinear orders", "method": {"name": "r²SCAN", "program": "dft", "known_error": "On metals of V to Ni other than oxides and halides in our tests, it told rightly whether a magnet has a net moment or is an antiferromagnet in 82 of 96, made strong magnets' net moments 14% too large on average, and gave moments to 13 of 22 that have no magnetic order. Its competing phases and elements may have used any of our builds. Put on one zero, their energies agreed within 0.13 meV per atom in nine of ten, but about one magnetic run in fifty ended in another state."}, "notes": ["The moments are spins alone, and a site's is that within a sphere whose radius is about 0.4 of its atom's shortest bond.", "A label such as B3 counts that element's sites, in the structure's order.", "Plain r²SCAN's moments in the antiferromagnetic metals that we tested were about right where the measured ones are large, but 1 to 2 μB too high where those are about 2 μB or less. Plain r²SCAN also gives moments, small or large, to many metals that have no magnetic order."], "caution": "Some of these results are doubtful; see the notes after them.", "structure": {"cell": {"a": 3.209, "b": 18.317, "c": 3.054}, "sites": [["Nb", "4c", 0, 0.0738, 0.25], ["Mn", "4c", 0, 0.7941, 0.25], ["B", "4c", 0, 0.3747, 0.25], ["B", "4c", 0, 0.4752, 0.25], ["B", "4c", 0, 0.677, 0.25]], "relaxed_in": "r²SCAN", "starting_structure": "a calculated one from the Open Quantum Materials Database"}, "values": {"magnetic_order": "antiferromagnetic", "kind_of_order_is_decided_in_this_method": true, "net_moment_μB_per_formula_unit": 0.0, "site_moments_μB": {"Nb": [0.07, -0.07], "Mn": [2.31, -2.31], "B3": [0.08, -0.08]}, "list_of_orders": [{"order": "the ground state's order (spins opposed in none of the Mn–Mn pairs at 2.74 Å and all at 7.71 Å)", "energy_meV_per_magnetic_atom": -16.1}, {"order": "parallel spins", "energy_meV_per_magnetic_atom": 0}, {"order": "spins opposed in half of the Mn–Mn pairs at 2.74 Å and half at 7.71 Å", "energy_meV_per_magnetic_atom": 91}, {"order": "spins opposed in all of the Mn–Mn pairs at 2.74 Å and all at 7.71 Å", "energy_meV_per_magnetic_atom": 109}]}, "ground_state": {"method": "r²SCAN", "program": "dft", "energy_above_hull_meV_per_atom": 3}, "notes_on_the_results": {"notes": ["By their coarse meshes of k-points, the list's energies can be several meV off.", "Spins are parallel out to 7.11 Å, and opposed in all of the Mn–Mn pairs at 7.70 Å and in none at 7.97 Å. The spins form (010) layers 1.6 to 7.5 Å apart, two up and two down.", "This is the lowest state found from 14 collinear starts. The list's distances and energies, per Mn, are from rougher runs with fewer k-points, on the structure relaxed from parallel spins. With the two compared states relaxed and with the full k-points, this state lies 18.0 meV per Mn below parallel spins. The list leaves out further states, from +129 up."]}}